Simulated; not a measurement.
{"formula": "YMgCuAg", "space_group": "F-43m", "property": "optical response and colour of a metal", "method": {"name": "r²SCAN", "program": "dft", "known_error": "In our tests on 21 metals, its reflectance near 633 nm missed the measured one by 4 percentage points in the median, but by 19 to 28 in copper, TiN and AuAl₂, and in an earlier test by 38 in VN."}, "notes": ["The spectrum is that of independent particles, without local fields or spin–orbit coupling. The free electrons' damping isn't calculated, but taken as 0.1 eV. The transitions between bands are smeared by 0.1 eV, and their lifetimes, which would smooth peaks and dips, are left out.", "A reflectance is a flat surface's at normal incidence, and the colour is that of its mirror reflection in daylight. They and ε are means over polarisations. The film is free-standing and has that mean ε, and the sunlight is AM1.5G. The sphere is far smaller than the wavelength, and a value for a range is a mean over photon energy. The dip is the lowest clear local minimum from 390 to 750 nm, and its place is only rough.", "r²SCAN puts the filled d bands of Cu and Ag too high, so any transitions from them begin too low, in a true metal by some tenths of an eV.", "The lowest plasmon is taken as the first energy at which ε₁ rises through zero with an ε₂ under 2, or under 5 if that zero is sharp. The strongest peak of energy loss can lie far higher. Over 8 eV ε₁ often grazes zero, so the plasmon can be many eV wide, and another zero could have counted. Its energy hasn't been tested against measurement."], "structure": {"cell": {"a": 6.805}, "sites": [["Y", "4a", 0, 0, 0], ["Mg", "4b", 0.5, 0.5, 0.5], ["Cu", "4c", 0.25, 0.25, 0.25], ["Ag", "4d", 0.75, 0.75, 0.75]], "relaxed_in": "r²SCAN", "starting_structure": "a calculated one from the Alexandria database"}, "values": {"unscreened_plasma_energy_of_free_electrons_eV": 5.49, "lowest_plasmon_eV": 11.4, "interband_onset_eV": null, "reflectance_percent": {"450 nm": 32, "550 nm": 52, "633 nm": 71, "650 nm": 73}, "permittivity_at_633_nm": {"ε1": -8.3, "ε2": 5.5}, "dip_in_reflectance": {"wavelength_nm": 480, "reflectance_percent": 28}, "interband_ε2": {"0.5 eV": 72, "0.75 eV": 36, "1 eV": 18, "1.25 eV": 11, "1.5 eV": 9.5, "2 eV": 4.9, "3 eV": 9.1, "5 eV": 5.8}, "plasmonic_quality_−ε1/ε2_at_633_nm": 1.5, "colour_CIELAB": {"L*": 78, "a*": 11, "b*": 24, "C*": 27}, "sunlight_absorbed_by_an_opaque_piece_percent": 32, "daylight_through_a_10_nm_film_percent": 58, "absorption_of_a_small_sphere_in_water_um2_per_um3": {"400 to 700 nm": 32, "700 to 1350 nm": 4.5}, "mean_interband_ε2_from_800_to_2500_nm": 25}, "ground_state": {"method": "r²SCAN", "program": "dft", "energy_above_hull_meV_per_atom": 50, "magnetic_order": "none"}, "notes_on_the_results": {"notes": ["The mean ε₁ first rises through zero at 2.51 eV, but with an ε₂ of 4.6 that is too damped to count as a plasmon. With such a loss a zero counts only if its width is under a fifth of its energy, and this one's width is 0.60 eV. The lowest zero that is sharp, or has little loss, is the plasmon at 11.40 eV.", "Up to 8 eV, the mean ε₂ of the transitions between bands has local peaks of 9.1 at 3.1 eV and 7.8 at 5.4 eV. It is already over 1 at 0.3 eV, the lowest energy that is looked at, so no onset is given. A clear window, in which it stays under 1 just above the plasmon, is looked for only where the plasmon lies under 5 eV.", "Between 0.5 and 5 eV, a small sphere of it in water absorbs with its most prominent peak at 2.32 eV, where its cross-section for each volume is 53 μm² per μm³ and ε is −2.8 + 4.5i. By 5 eV that cross-section has risen further, to 64. The sphere's plasmon needs ε₁ near −3.5 and a small ε₂."]}, "run_times": {"this_property": ["r²SCAN single point with independent-particle optics (4 atoms, 9×9×9 k-mesh, 60 bands, k·p interpolation between the k-points): 21 s on 4 vCPUs (AMD EPYC)."]}}